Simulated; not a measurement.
{"formula": "URu2Si2", "space_group": "I4/mmm", "property": "relaxed structure and ground state", "method": {"name": "revPBE", "program": "dft", "in_general": "The crystal is relaxed with density functional theory in a plane-wave PAW code, using revPBE, a GGA functional, with spin. DFT starts from a learned potential's guess (PET-MAD or PET-OMat) where that lies near the starting structure, and from the starting structure too where the guess goes far. A few collinear magnetic orders are tried wherever a moment survives, and the relaxation keeps the starting symmetry unless such an order lowers it. All this is at 0 K, for perfectly ordered crystals, without zero-point energy, spin–orbit coupling, a Hubbard U or long-range dispersion forces.", "caveats": ["The moments on uranium are the spins alone, without the orbital moment, which opposes the spin and is usually as large or larger. The real moments on uranium, and their order, may be quite different, and in many such metals they vanish.", "Spin–orbit coupling, which is left out, splits the 5f bands of uranium, and DFT can miss strong correlation in them, so the real states at the Fermi level may be quite different."]}, "notes": ["The moments on uranium are the spins alone, without the orbital moment, which opposes the spin and is usually as large or larger. The real moments on uranium, and their order, may be quite different, and in many such metals they vanish.", "Uranium has no stable isotope, so this crystal is radioactive."], "structure": {"cell": {"a": 4.169, "c": 9.61}, "sites": [["U", "2a", 0, 0, 0], ["Ru", "4d", 0, 0.5, 0.25], ["Si", "4e", 0, 0, 0.373]], "relaxed_in": "revPBE", "starting_structure": "a measured one from the Crystallography Open Database", "before_relaxation": {"space_group": "I4/mmm", "cell": {"a": 4.13, "c": 9.6}, "sites": [["U", "2a", 0, 0, 0], ["Ru", "4d", 0, 0.5, 0.25], ["Si", "4e", 0, 0, 0.371]]}}, "values": {"volume_Å3_per_atom": 16.7, "density_g_per_cm3": 9.87, "formation_energy_eV_per_atom": -0.678, "band_gap_eV": 0.0, "magnetic_order": "antiferromagnetic", "net_spin_moment_μB_per_formula_unit": 0.0, "largest_atomic_spin_moment_μB": 1.89}, "measured": ["Measured at an unlisted temperature: a = 4.130 Å and c = 9.600 Å (Burlet et al., Journal of Magnetism and Magnetic Materials 108, 202, 1992; COD 1539916). The relaxed volume is 2.0% larger. In the measured cell, the relaxed fractional coordinates put every atom within 0.02 Å of its measured place."], "notes_on_the_results": {"notes": ["Relaxed URu₂Si₂: space group I4/mmm, 5 atoms in the primitive cell, 16.70 Å³ per atom, 9.87 g/cm³", "Neighbours: U has 8 Ru at 3.18 Å and 8 Si at 3.19 Å [2 more Si at 3.58 Å]. Ru has 4 Si at 2.40 Å, 4 Ru at 2.95 Å and 4 U at 3.18 Å. Si has 4 Ru at 2.40 Å, 1 Si at 2.44 Å and 4 U at 3.19 Å [1 more U at 3.58 Å].", "Formation energy: −0.678 eV per atom, from α-U (space group Cmcm), hcp Ru (space group P6_3/mmc) and Si (space group Fd-3m).", "Magnetism: antiferromagnetic, with no net moment. Spins are opposed in all of the U–U pairs at 4.17 Å and in half at 5.64 Å. The spins form alternating (110) layers, 2.9 Å apart. The moments within atomic spheres, whose radii are about 0.4 of each atom's shortest bond and so grow with it, are U ±1.89 μB.", "This is the lowest state found from five collinear starts. On the structure relaxed from parallel spins, rougher runs with fewer k-points give the states these energies in meV per U, by the share of U–U pairs that are opposed: this order (all at 4.17 Å and half at 5.64 Å), −11.3; parallel, 0; half at 4.17 Å and half at 5.64 Å, +4.8; none at 4.17 Å and all at 5.64 Å, +97. With each relaxed and with the full k-points, this state lies 13.3 meV per U below parallel spins. The list leaves out the state without moments, which lies at +182.", "Band gap (revPBE): none, so it is a metal. The density of states at the Fermi level, averaged over about 0.1 eV, is 0.93 per eV per atom. Spin–orbit coupling, which is left out, splits the 5f bands of uranium, and DFT can miss strong correlation in them, so the real states at the Fermi level may be quite different."]}, "run_times": {"this_calculation": ["revPBE single point, 12 runs: from 2 s (5 atoms, 400 k-points, light settings) to 37 s (10 atoms, 256 k-points, spin-polarised, light settings) on 4 vCPUs, summing to 3.6 min.", "revPBE single point (10 atoms, 576 k-points, spin-polarised): 34 s on 16 vCPUs (Intel Xeon).", "revPBE relaxation (5 atoms, 512 k-points, spin-polarised, 6 steps): 55 s on 4 vCPUs (Intel Xeon).", "revPBE relaxation (10 atoms, 240 k-points, spin-polarised, 5 steps): 36 s on 16 vCPUs (AMD EPYC).", "revPBE single point with band energies (10 atoms, 576 k-points, bands at 240 k-points, spin-polarised): 41 s on 16 vCPUs (AMD EPYC).", "Together these used 48 vCPU-minutes."]}}